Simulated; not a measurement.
{"material": "Ge/Si on Si(110)", "family": "junctions of silicon, germanium and tin", "design": {"substrate": "Si", "face": "110", "first": "Ge", "second": "Si"}, "junction": "Ge/Si on Si(110)", "substrate": "Si", "face": "110", "method": "VASP. Each layer is strained to the substrate's lattice and relaxed in r²SCAN+rVV10. Its band edges are HSE06's, plus the shift that spin–orbit coupling gives the valence edge in r²SCAN. A superlattice of the two, relaxed in r²SCAN, lines them up. An alloy's conduction edge is the centre of its lowest unfolded valley.", "check_against_measurements": {"summary": "Against 19 measured junctions on (001), the barrier for holes missed by 0.10 eV on average, which passed narrowly. Most were measured by only one laboratory each, 17 have pure silicon as one side, and only three differ in tin, by up to 10%. The four barriers for electrons all join silicon to alloys with at most 35% germanium, so those in germanium-rich or tin alloys are unchecked, as are junctions of germanium with its tin alloys, the (110) face and the gaps.", "properties": {"barrier for holes": {"bar": "met", "least_change_taken_as_resolved": "0.2 eV"}, "barrier for electrons": {"bar": "missed, with only four measured junctions against the six needed, though those were 0.05 eV off on average", "least_change_taken_as_resolved": "0.2 eV"}}}, "limits": "The atoms are at rest and the interfaces abrupt. Each layer is taken as coherent and uniform, whether or not it could be grown so. This method's gaps are mostly too small, by up to about 0.3 eV in cubic III–V compounds, 0.5 in cubic II–VI ones and 0.9 in ZnO, so it can close a narrow gap that is really open.", "definition": "A barrier is the step in energy that a carrier meets in passing from the first layer into the second, as the mean of the superlattice's two interfaces. For electrons it is the second layer's conduction edge less the first's, and for holes the first layer's valence edge less the second's.", "barriers_eV": {"HSE06": {"electrons": -0.144, "holes": 1.048}, "HSE06 with spin–orbit coupling": {"electrons": -0.144, "holes": 1.094}}, "alignment_as_calculated": "of type II, with electrons in the second layer and holes in the first, whose edges lie 0.03 eV apart (within the method's error of touching), though its smaller barrier is near enough to zero for the method's error to change the type", "first_layer": {"material": "Ge", "cell": "four atoms", "unstrained_a_by_Vegards_law_A": 5.65, "mean_strain_in_plane_percent": -3.86, "strain_along_growth_axis_percent": 2.18, "mean_tensile_stress_in_plane_GPa": -7.5, "mean_bond_lengths_A": {"Ge–Ge": 2.403}, "band_gap_eV": {"HSE06": 0.235, "HSE06 with spin–orbit coupling": 0.173}, "HSE06_valleys_above_conduction_edge_eV": {"X": [0.79, 0.79, -0.0], "Δ": [0.6, 0.6, 0.05], "L": [0.93, 0.93, 0.12, 0.12], "Γ": [0.78]}, "r2SCAN_splitting_of_top_two_valence_bands_eV": 0.193, "structure_before_relaxing": {"cell_A": [[3.841, 0.0, 0.0], [0.0, 5.432, 0.0], [0.0, 0.0, 4.091]], "symbols": ["Ge", "Ge", "Ge", "Ge"], "positions_A": [[0.0, 0.0, 1.023], [0.0, 1.358, 3.068], [1.92, 2.716, 3.068], [1.92, 4.074, 1.023]]}, "structure_after_relaxing": {"cell_A": [[3.841, 0.0, 0.0], [0.0, 5.432, 0.0], [0.0, 0.0, 4.082]], "symbols": ["Ge", "Ge", "Ge", "Ge"], "positions_A": [[0.0, 0.025, 1.021], [-0.0, 1.333, 3.062], [1.92, 2.741, 3.062], [1.92, 4.049, 1.021]]}}, "second_layer": {"material": "Si", "cell": "four atoms", "unstrained_a_by_Vegards_law_A": 5.432, "mean_strain_in_plane_percent": 0.0, "strain_along_growth_axis_percent": -0.0, "mean_tensile_stress_in_plane_GPa": 0.0, "mean_bond_lengths_A": {"Si–Si": 2.352}, "band_gap_eV": {"HSE06": 1.138, "HSE06 with spin–orbit coupling": 1.123}, "HSE06_valleys_above_conduction_edge_eV": {"Δ": [-0.0, -0.0, 0.0], "X": [0.15, 0.15, 0.15], "L": [1.1, 1.1, 1.1, 1.1], "Γ": [2.18]}, "r2SCAN_splitting_of_top_two_valence_bands_eV": 0.0, "structure_before_relaxing": {"cell_A": [[3.841, 0.0, 0.0], [0.0, 5.432, 0.0], [0.0, 0.0, 3.841]], "symbols": ["Si", "Si", "Si", "Si"], "positions_A": [[0.0, 0.0, 0.96], [0.0, 1.358, 2.881], [1.92, 2.716, 2.881], [1.92, 4.074, 0.96]]}, "structure_after_relaxing": {"cell_A": [[3.841, 0.0, 0.0], [0.0, 5.432, 0.0], [0.0, 0.0, 3.841]], "symbols": ["Si", "Si", "Si", "Si"], "positions_A": [[0.0, 0.0, 0.96], [0.0, 1.358, 2.881], [1.92, 2.716, 2.881], [1.92, 4.074, 0.96]]}}, "superlattice_before_relaxing": {"cell_A": [[3.841, 0.0, 0.0], [0.0, 5.432, 0.0], [0.0, 0.0, 31.693]], "symbols": ["Ge", "Ge", "Ge", "Ge", "Ge", "Ge", "Ge", "Ge", "Ge", "Ge", "Ge", "Ge", "Ge", "Ge", "Ge", "Ge", "Si", "Si", "Si", "Si", "Si", "Si", "Si", "Si", "Si", "Si", "Si", "Si", "Si", "Si", "Si", "Si"], "positions_A": [[0.0, 0.025, 1.021], [0.0, 1.333, 3.062], [1.92, 2.741, 3.062], [1.92, 4.049, 1.021], [0.0, 0.025, 5.103], [0.0, 1.333, 7.144], [1.92, 2.741, 7.144], [1.92, 4.049, 5.103], [0.0, 0.025, 9.185], [0.0, 1.333, 11.226], [1.92, 2.741, 11.226], [1.92, 4.049, 9.185], [0.0, 0.025, 13.267], [0.0, 1.333, 15.308], [1.92, 2.741, 15.308], [1.92, 4.049, 13.267], [0.0, 0.0, 17.289], [0.0, 1.358, 19.209], [1.92, 2.716, 19.209], [1.92, 4.074, 17.289], [0.0, 0.0, 21.13], [0.0, 1.358, 23.05], [1.92, 2.716, 23.05], [1.92, 4.074, 21.13], [0.0, 0.0, 24.971], [0.0, 1.358, 26.891], [1.92, 2.716, 26.891], [1.92, 4.074, 24.971], [0.0, 0.0, 28.812], [0.0, 1.358, 30.732], [1.92, 2.716, 30.732], [1.92, 4.074, 28.812]]}, "superlattice_after_relaxing": {"cell_A": [[3.841, 0.0, 0.0], [0.0, 5.432, 0.0], [0.0, 0.0, 31.693]], "symbols": ["Ge", "Ge", "Ge", "Ge", "Ge", "Ge", "Ge", "Ge", "Ge", "Ge", "Ge", "Ge", "Ge", "Ge", "Ge", "Ge", "Si", "Si", "Si", "Si", "Si", "Si", "Si", "Si", "Si", "Si", "Si", "Si", "Si", "Si", "Si", "Si"], "positions_A": [[0.0, 0.038, 0.992], [0.0, 1.329, 3.05], [1.921, 2.745, 3.05], [1.921, 4.036, 0.992], [0.0, 0.027, 5.097], [0.0, 1.331, 7.143], [1.92, 2.743, 7.143], [1.92, 4.047, 5.097], [0.0, 0.027, 9.188], [-0.0, 1.331, 11.233], [1.92, 2.743, 11.233], [1.92, 4.047, 9.188], [-0.0, 0.029, 13.28], [-0.0, 1.32, 15.337], [1.92, 2.754, 15.337], [1.92, 4.045, 13.28], [-0.0, -0.014, 17.314], [-0.0, 1.362, 19.215], [1.92, 2.712, 19.215], [1.92, 4.088, 17.314], [-0.0, -0.001, 21.131], [-0.0, 1.358, 23.05], [1.92, 2.716, 23.05], [1.92, 4.075, 21.131], [0.0, -0.0, 24.97], [0.0, 1.359, 26.889], [1.92, 2.715, 26.889], [1.92, 4.074, 24.97], [0.0, -0.004, 28.805], [0.0, 1.372, 30.707], [1.921, 2.702, 30.707], [1.921, 4.078, 28.805]]}, "run_times": ["r²SCAN+rVV10 relaxation of a strained layer in VASP, 2 runs (4 atoms): 40 to 193 s each on 16 vCPUs (AMD EPYC, Intel Xeon).", "r²SCAN and HSE06 levels of a strained layer in VASP, 2 runs (4 atoms): 31 to 400 s each on 16 vCPUs (AMD EPYC, Intel Xeon).", "r²SCAN levels of a strained layer, without and with spin–orbit coupling, in VASP, 2 runs (4 atoms): 21 to 54 s each on 16 vCPUs (Intel Xeon).", "r²SCAN relaxation of the superlattice in VASP (32 atoms): 364 s on 16 vCPUs (Intel Xeon)."]}